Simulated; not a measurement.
{"formula": "Li2Mn2OF6", "space_group": "P-1", "property": "magnetic ground state among collinear orders", "method": {"name": "r²SCAN+U (U = 1.7 eV on Mn)", "program": "dft", "known_error": "On oxides and halides with a U in our tests, it told rightly whether a magnet has a net moment or is an antiferromagnet in 158 of 184, missed measured ordered moments by 0.3 μB on average, and gave an order to 10 of 11 that really have none. Its competing phases and elements may have used any of our builds. Put on one zero, their energies agreed within 0.13 meV per atom in nine of ten, but about one magnetic run in fifty ended in another state."}, "notes": ["The moments are spins alone, and a site's is that within a sphere whose radius is about 0.4 of its atom's shortest bond.", "A label such as Mn1 counts that element's sites, in the structure's order.", "In our tests on five chlorides and bromides, the gap in r²SCAN with a U was up to 1.5 eV too narrow. We have tested no fluoride, whose gap may be several eV too narrow."], "caution": "Some of these results are doubtful; see the notes after them.", "structure": {"cell": {"a": 5.554, "b": 6.911, "c": 7.248, "alpha": 62.91, "beta": 71.89, "gamma": 79.35}, "sites": [["Li", "2i", 0.1865, 0.1082, 0.2894], ["Li", "2i", 0.2913, 0.6314, 0.5799], ["Mn", "2i", 0.1611, 0.0836, 0.7795], ["Mn", "2i", 0.2777, 0.6369, 0.093], ["O", "2i", 0.0002, 0.8192, 0.998], ["F", "2i", 0.0788, 0.3977, 0.259], ["F", "2i", 0.1875, 0.783, 0.3099], ["F", "2i", 0.2147, 0.9637, 0.5784], ["F", "2i", 0.3396, 0.3316, 0.5934], ["F", "2i", 0.4265, 0.5269, 0.8362], ["F", "2i", 0.4798, 0.8775, 0.8903]], "relaxed_in": "r²SCAN+U (U = 1.7 eV on Mn)", "starting_structure": "a calculated one from the Materials Project"}, "values": {"magnetic_order": "ferromagnetic", "kind_of_order_is_decided_in_this_method": false, "net_moment_μB_per_formula_unit": 8.0, "magnetisation_T": 0.79, "site_moments_μB": {"Mn1": 3.32, "Mn2": 3.32, "O": -0.11, "F2": 0.1, "F5": 0.05, "F6": 0.05}, "list_of_orders": [{"order": "parallel spins", "energy_meV_per_magnetic_atom": 0}, {"order": "spins opposed in none of the Mn1–Mn1 pairs at 2.93 Å, none of the Mn2–Mn2 pairs at 3.17 Å, none of the Mn1–Mn2 pairs at 4.47 Å and all at 4.62 Å", "energy_meV_per_magnetic_atom": 0.3}, {"order": "spins opposed in none of the Mn1–Mn1 pairs at 2.93 Å, none of the Mn2–Mn2 pairs at 3.17 Å, all of the Mn1–Mn2 pairs at 4.47 Å and all at 4.62 Å", "energy_meV_per_magnetic_atom": 0.5}, {"order": "spins opposed in all of the Mn1–Mn1 pairs at 2.93 Å, none of the Mn2–Mn2 pairs at 3.17 Å, all of the Mn1–Mn2 pairs at 4.47 Å and none at 4.62 Å", "energy_meV_per_magnetic_atom": 7.8}]}, "ground_state": {"method": "r²SCAN+U", "program": "dft", "energy_above_hull_meV_per_atom": 23}, "notes_on_the_results": {"notes": ["By their coarse meshes of k-points, the list's energies can be several meV off.", "Learned potentials relaxed some other structures of this formula and put them higher, and DFT didn't calculate them, so one may still be lower.", "The magnetic order is undecided, since the lowest states are too close to rank with confidence. One of them has opposed spins and no net moment, and the values are for another.", "This is the lowest state found from 35 collinear starts. The list's distances and energies, per Mn, are from rougher runs with fewer k-points, on the structure relaxed from parallel spins. With the full k-points, and relaxed only where that promised a gain, the best other state lies 0.3 meV per Mn higher. In the rougher runs, an opposed order at +1.0 meV per Mn has a gap in r²SCAN+U that is 0.11 eV wider than parallel spins'. The list leaves out further states, from +0.6 up.", "The electrons with a U may settle in several states, and this is the lowest that a search found in this cell."]}}